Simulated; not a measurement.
{"formula": "CaF2", "space_group": "P6_3/mmc", "property": "band gap", "method": {"name": "HSE06, without phonons or spin–orbit coupling, but for the values that name the coupling", "program": "dft"}, "structure": {"cell": {"a": 3.861, "c": 5.579}, "sites": [["Ca", "2c", "1/3", "2/3", 0.25], ["F", "2a", 0, 0, 0], ["F", "2d", "1/3", "2/3", 0.75]], "relaxed_in": "r²SCAN", "starting_structure": "a calculated one from the Materials Cloud three-dimensional crystals database, as copied in the data set Massive Atomic Diversity"}, "values": {"band_gap_eV": 8.32, "gap_type": "direct", "valence_top_at": "Γ", "conduction_bottom_at": "Γ", "least_direct_gap_eV": 8.32, "band_gap_with_spin_orbit_eV": 8.32}, "measured": ["Measured on CaF2 (fluorite, Fm-3m): band gap 12.2 eV (low temperature).", "Measured on CaF2 (Fm-3m): band gap 12.6 eV.", "Measured on CaF2 (Fm-3m): band gap 12.0 eV.", "Measured on CaF2 (Fm-3m): smallest direct gap 12.1 eV (far-UV reflectance).", "Measured on CaF2 (fluorite, Fm-3m): smallest direct gap 11.7 eV (single crystal, Γ15-Γ1 interband transition, above exciton peak, reflection spectra)."], "ground_state": {"method": "r²SCAN", "program": "dft", "energy_above_hull_meV_per_atom": 191, "band_gap_eV": 6.94, "magnetic_order": "none"}, "notes_on_the_results": {"notes": ["Spin–orbit coupling doesn't change the gap in r²SCAN on this structure, and so is taken not to change HSE06's.", "The remaining notes are on the crystal's structure and ground state.", "The crystal lies 191 meV per atom above another structure of this formula, a measured one (COD 2300449) in space group Fm-3m."], "on_the_method": {"known_error": "In our tests on 19 halides to which it gave over 6 eV, HSE06 was 2 eV narrower than the measured gap on average."}}, "run_times": {"this_property": ["HSE06 single point with band energies (6 atoms, 100 k-points, bands at 4 k-points): 6 s on 16 vCPUs (AMD EPYC).", "r²SCAN+SOC single point with band energies (6 atoms, 144 k-points, with a search for the band edges over many further k-points): 4 s on 16 vCPUs (AMD EPYC).", "Together these used 2.7 vCPU-minutes.", "Of these, the runs added for a study of the band edges with spin–orbit coupling (methods run: r²SCAN+SOC) used 64 vCPU-seconds.", "A calculation may also rest on runs that weren't added for it."]}}